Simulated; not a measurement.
{"formula": "KNa3F4", "space_group": "Cmmm", "property": "Bader charges", "method": {"name": "r²SCAN, with Bader's analysis of the density", "program": "our DFT code", "known_error": "In our tests on over 100 crystals, our DFT code's and VASP's mean charges of an element differed by 0.01 e in the median, and by about 0.3 e at most, in perchlorates, where our DFT code's match a calculation with all the electrons."}, "notes": ["A Bader charge is not an oxidation state: in a salt it's usually smaller, and in an alloy it also counts how the atoms share the space.", "Our own script averages the atoms' charges, and gives any maximum of the density on a bond between two like atoms of a non-metal or metalloid to those atoms.", "The remaining notes are on the crystal's structure and ground state.", "The gap of a halide in r²SCAN is typically 25 to 35% too narrow, by our tests."], "values": {"mean_charges_e": {"K": 0.85, "Na": 0.9, "F": -0.88}, "mean_basin_volumes_Å3": {"K": 17.1, "Na": 8.4, "F": 17.1}}, "structure": {"cell": {"a": 6.826, "b": 9.613, "c": 3.376}, "sites": [["K", "2a", 0, 0, 0], ["Na", "2b", 0.5, 0, 0], ["Na", "4f", 0.25, 0.25, 0.5], ["F", "4h", 0.2742, 0, 0.5], ["F", "4i", 0, 0.2612, 0]], "relaxed_in": "r²SCAN", "starting_structure": "a calculated one from the Alexandria database"}, "ground_state": {"method": "r²SCAN", "program": "our DFT code", "energy_above_hull_meV_per_atom": 47, "magnetic_order": "none"}, "run_times": {"this_property": ["Our DFT code, r²SCAN single point with Bader charges (8 atoms, 336 k-points): 12 s on 4 vCPUs (Intel Xeon)."]}}